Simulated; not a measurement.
{"step": "Al(N(CH3)2)3Cl* → Al(N(CH3)2)3* + Cl*", "face": "NiAl(110)", "about": "Part of a network of reactions for the thermal atomic layer deposition of NiAl on itself. The slab was cut from the crystal at rev-vdW-DF2's lattice (a = 2.881 Å), and is 6.2 Å thick, with its lowest 50% of atoms held and Al and Ni outermost. In rev-vdW-DF2 it had the lowest surface energy of 8 endings of 5 low-index faces that aren't polar, each in its smallest cell, at chemical potentials midway between those of the film's equilibria with its two neighbouring solids. In rev-vdW-DF2's tests of this slab with Cl, CO and an adatom, a finer k-mesh than the energies' moved an energy of adsorption by up to 0.02 eV (1.2%), a wider cell (where the site was the same) by 0.01 eV (1.1%), and more held layers by 0.04 eV (2.9%), where the percentages are of those energies' mean size.", "method": "Plane-wave PAW DFT in our DFT code. rev-vdW-DF2 made the structures and vibrations, from starts that learned potentials proposed, and r²SCAN+rVV10, optB88-vdW and RPBE are single points on those structures. optB88-vdW is close kin to rev-vdW-DF2, so their agreement shows little, and RPBE has no dispersion, so it binds large fragments too weakly. A star marks what is adsorbed. Each fragment is alone in its cell on a clean face, where a film that grows is crowded and rough. Energies are electronic, with no zero-point energy unless they say so. The slab is Al56Ni56, with its lowest 56 atoms held, in a cell of 1.64 nm² by 25 Å, with a dipole correction. Its k-mesh is 2×2 shifted for structures and 3×3 for energies, which are extrapolated from a Gaussian smearing of 0.2 eV. Each energy had a search for lower electronic states. rev-vdW-DF2's also tested for a magnet, and the other methods have spin only where it found one. Wavenumbers are with the slab held still, so by the reduced mass the stretch of a bond to one of its atoms is too low, by up to about half where that atom is much the lighter. Reactants and products are each at their lowest found, and apart, from runs that aren't among those timed here. For a metal complex that any cycle doses, a whole silane, H2, O2, O3 and N2O, that is only among the forms in which it lands from the gas. Atoms count as bonded within 1.22 times the sum of their covalent radii plus 0.1 Å, and hollows of different stacking aren't told apart.", "search": "The learned potential PET-MAD began 18 scans and 40 guesses with the bonds half made, and refined the lowest, which it also tried at 24 other places. Another learned potential climbed from 32 copies of the lowest tops. DFT tried 3 of the lowest paths, and a lower one may exist. Moves between sites and conformers are taken to be faster than the step. One calculator jumped between all these structures, which is the likely cause of any warning on its trajectory's energy.", "known_errors": ["Against 15 barriers of small molecules on Ru, Rh, Ir and NiAl, derived from measurements (three are those of functionals that match molecular beams, one of them RPBE), the mean absolute error was 0.41 eV (46% of the mean size) in rev-vdW-DF2, 0.50 (55%) in r²SCAN+rVV10, 0.35 (39%) in optB88-vdW and 0.16 (18%) in RPBE. On average rev-vdW-DF2 put the 7 from the gas 0.56 eV (77%) too low, the 5 splittings on the surface 0.29 eV (31%) too low and the 3 recombinations 0.28 eV (22%) too high. In rev-vdW-DF2, 29 differences between them of over 0.2 eV (0.87 on average) were 58% off, and 86% had the right sign. So rev-vdW-DF2 missed our pass mark (0.2 eV and 25%, with differences under 50% off and 85% right in sign). RPBE met it. Trends between faces are barely tested. No measured case had a halogen, a precursor or a large ligand, or was on Mo or a silicide.", "In all 26 whole reactions that were checked against tabulated enthalpies (of metal halides, carbonyls and RuO₄), all four methods put the way from the gaseous precursor to the film too far uphill, by a mean 1.6 to 1.9 eV a molecule (47% to 57% of the mean size). Their spread doesn't show this error, and how it's shared among the steps is unknown.", "A random 162 steps were searched again on PET-MAD alone, about three times as hard and from another seed. In rev-vdW-DF2 its top was over 0.1 eV lower (about 14% of a typical barrier) in 24, and that much higher in 11. Only 10 of the lower ones were converged saddles that lead to the products, and those were at most 0.5 eV lower.", "As a test of the program alone, VASP made r²SCAN+rVV10 single points on the same structures for 1099 steps of smaller fragments without spin. Its barriers differed from our DFT code's by a mean 0.004 eV (0.6% of their mean size), and by at most 0.03."], "outcome": "The top is a saddle that was converged on DFT's forces, with a negative curvature along its mode. DFT relaxations from its two sides gave the structures before and after it. Those could stop at 0.05 eV/Å, so either may be a shelf and no true minimum.", "top_above_the_reactants_eV": {"rev-vdW-DF2": 0.65, "r²SCAN+rVV10": 0.67, "optB88-vdW": 0.68, "RPBE": 0.41, "range": "0.27 eV, 45% of their mean size (0.03 eV without RPBE)"}, "reaction_energy_eV": {"rev-vdW-DF2": -0.12, "r²SCAN+rVV10": -0.27, "optB88-vdW": -0.04, "RPBE": -0.32, "range": "0.28 eV, 149% of their mean size (0.23 eV without RPBE)", "signs": "agree"}, "rates": {"about": "By transition-state theory, at kT/h over the highest in free energy of the top and the two sides, with no tunnelling, diffusion or count of equivalent paths. Where two fragments meet, a constant is per site, and is to be multiplied by both coverages. The adsorbate's atoms vibrate harmonically on a rigid slab, with imaginary modes and those under 50 cm⁻¹ raised to that, which understates the entropy of what is loosely bound.", "°C": [200, 300, 400], "forward": {"rev-vdW-DF2_zero_point_change_to_the_top_eV": -0.06, "rev-vdW-DF2_prefactor_over_the_top_at_300_°C_per_s": "6.4e+13", "log10_rate_constant_per_s": {"rev-vdW-DF2": [7.5, 8.6, 9.4], "r²SCAN+rVV10": [7.2, 8.4, 9.3], "optB88-vdW": [7.1, 8.4, 9.2], "RPBE": [10.0, 10.7, 11.2], "range": [2.9, 2.3, 2.0], "range_without_RPBE": [0.4, 0.2, 0.2]}}, "backward": {"rev-vdW-DF2_zero_point_change_to_the_top_eV": 0.02, "rev-vdW-DF2_prefactor_over_the_top_at_300_°C_per_s": "1.9e+12", "log10_rate_constant_per_s": {"rev-vdW-DF2": [3.9, 5.4, 6.4], "r²SCAN+rVV10": [2.2, 3.9, 5.2], "optB88-vdW": [4.4, 5.8, 6.8], "RPBE": [4.3, 5.7, 6.7], "range": [2.2, 1.9, 1.6], "range_without_RPBE": [2.2, 1.9, 1.6]}}}, "in_rev-vdW-DF2": {"apart": {"Al(N(CH3)2)3Cl*": "Al to 1 Al and 1 Ni; N to 1 Al (×3)", "Al(N(CH3)2)3*": "Al to 2 Al and 1 Ni; N to 1 Al (×2)", "Cl*": "Cl to 1 Al and 2 Ni"}, "along_the_path": {"before": {"eV_against_the_top_on_the_structures_mesh": -0.27, "parting_Al1–Cl29_Å": 2.18, "bonded": "N to 1 Al (×2)"}, "top": {"eV_against_the_top_on_the_structures_mesh": 0.0, "parting_Al1–Cl29_Å": 2.46, "bonded": "Al to 1 Al and 1 Ni; N to 1 Al (×2); Cl to 1 Al"}, "after": {"eV_against_the_top_on_the_structures_mesh": -0.83, "parting_Al1–Cl29_Å": 4.93, "bonded": "Al to 2 Al and 1 Ni; N to 1 Al (×2); Cl to 1 Al and 1 Ni"}}, "at_the_top": {"bonds_to_the_slab_Å": {"Al1–Ni(s)": [2.88], "Al1–Al(s)": [3.12], "N6–Al(s)": [2.06], "N24–Al(s)": [2.02], "Cl29–Al(s)": [2.39]}, "own_bonds_Å": {"Al1–N6": 1.98, "C2–N6": 1.49, "N6–C7": 1.48, "Al1–N15": 1.84, "C11–N15": 1.45, "N15–C16": 1.45, "Al1–N24": 2.03, "C20–N24": 1.49, "N24–C25": 1.49, "Al1–Cl29": 2.46}, "bader_charge_e": -1.02, "bader_charges_e": {"Al1": 2.3, "C2": 0.28, "N6": -1.48, "C7": 0.27, "C11": 0.35, "N15": -1.35, "C16": 0.36, "C20": 0.27, "N24": -1.46, "C25": 0.28, "Cl29": -0.82}, "work_function_eV": {"clean": 4.87, "with_it": 4.24}, "d_band_centre_of_the_bonded_atoms_when_clean_eV": -1.54, "largest_move_of_a_slab_atom_Å": 0.39, "wavenumbers_cm-1": "55i 49 55 69 72 87 112 125 136 168 178 181 194 204 220 222 223 239 244 249 260 279 293 311 334 349 366 389 453 473 491 515 569 859 868 966 999 1005 1055 1063 1068 1072 1076 1082 1117 1131 1134 1149 1188 1197 1241 1369 1376 1395 1397 1404 1413 1418 1421 1423 1427 1430 1432 1437 1445 1447 1454 1461 1469 2819 2829 2834 2856 2894 2904 2906 2920 2956 2961 2969 2980 2995 2996 2998 3006 3014 3033", "structure_Å": "Al1 0.00 0.00 2.62; C2 1.24 -2.56 3.11; H3 1.19 -2.38 4.20; H4 2.19 -2.15 2.73; H5 1.25 -3.65 2.93; N6 0.07 -1.96 2.41; C7 -1.13 -2.69 2.89; H8 -1.04 -3.76 2.65; H9 -2.04 -2.31 2.40; H10 -1.24 -2.60 3.98; C11 1.09 1.55 4.84; H12 1.99 1.25 5.41; H13 1.42 2.18 4.01; H14 0.48 2.20 5.52; N15 0.32 0.41 4.39; C16 -0.19 -0.32 5.53; H17 0.63 -0.72 6.17; H18 -0.81 -1.18 5.22; H19 -0.82 0.32 6.18; C20 -1.59 2.34 3.01; H21 -0.70 2.86 2.61; H22 -1.47 2.23 4.10; H23 -2.47 2.97 2.79; N24 -1.75 1.00 2.37; C25 -2.88 0.35 3.08; H26 -3.12 -0.62 2.62; H27 -3.78 0.98 3.02; H28 -2.63 0.19 4.15; Cl29 2.38 0.46 2.18; Al(s) 0.25 -2.14 0.36; Ni(s) 0.21 0.31 -0.23; Al(s) -2.03 1.15 0.38; Al(s) 2.64 -0.51 0.01"}}, "notes": ["Whatever has over nine atoms other than H is in a wider cell than the rest. Each energy is taken against its own cell's clean slab."], "run_times": ["a search for a fragment's poses with the learned potential PET-MAD (141 atoms): 1,145 s on 16 vCPUs (AMD EPYC).", "a search for a step's saddles with the learned potential PET-MAD (141 atoms): 2,115 s on 16 vCPUs (AMD EPYC).", "rev-vdW-DF2 search for a saddle and its ends in our DFT code, with the learned potential PET-MAD choosing the steps (141 atoms): 2,737 s on 16 vCPUs (Intel Xeon).", "rev-vdW-DF2 relaxation of a slab in our DFT code (112 atoms): 39 s on 16 vCPUs (AMD EPYC).", "rev-vdW-DF2 single point on a slab in our DFT code, with a search for lower electronic states, 3 runs (112 to 141 atoms): 30 to 528 s each on 16 vCPUs (AMD EPYC, Intel Xeon).", "r²SCAN+rVV10 single point on a slab in our DFT code, with a search for lower electronic states, 2 runs (112 to 141 atoms): 181 to 231 s each on 16 vCPUs (AMD EPYC).", "optB88-vdW single point on a slab in our DFT code, with a search for lower electronic states, 2 runs (112 to 141 atoms): 49 to 103 s each on 16 vCPUs (AMD EPYC).", "RPBE single point on a slab in our DFT code, with a search for lower electronic states, 2 runs (112 to 141 atoms): 39 to 184 s each on 16 vCPUs (AMD EPYC, Intel Xeon).", "searches for saddles and their ends with a learned potential, and not DFT (141 atoms): 21 s on one shared H100.", "rev-vdW-DF2 force constants of an adsorbate by finite differences in our DFT code, 5 runs (141 atoms): 830 to 1,373 s each on 16 vCPUs (AMD EPYC, Intel Xeon)."]}